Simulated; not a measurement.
{"stack_from_the_bottom_up": "Ru(0001) | Si-terminated NiSi2(111)", "subject": "The electrical resistance and the adhesion of a clean, sharp join of two conductors, as at the floor of a via in a chip's wiring.", "series": ["Sharp joins with Ru(0001) (what changes is the other conductor, and with it the match of the lattices)", "Sharp joins with Si-terminated NiSi2(111) (what changes is the other conductor, and with it the match of the lattices)"], "method": {"structure": "Plane-wave PAW r²SCAN in our DFT code, at 0 K, with a smooth cutoff centred on 480 eV and no spin–orbit coupling. The slab has 149 atoms and 85 Å², with vacuum beyond it and a dipole correction. Its crystals share one plane lattice, at which each bulk was relaxed along the normal. Each lead's outer planes keep that bulk's spacing, and the upper ones move as one block. The rest was relaxed with 12 k-points in the plane and 0.2 eV of Gaussian smearing, without spin.", "search": "The learned potentials PET-MAD-XS and PET-MAD proposed forms, in 360 relaxations and short anneals. Those varied each crystal's translation and twin, and the number of each lead's atoms at its face (by whole formula units), which come from or go to its bulk. 2 of 2 independent searches ended within 0.01 J/m² of PET-MAD's lowest. r²SCAN relaxed 7 forms, and the lowest that kept both leads' crystals whole is given. The faces, their terminations and orientation, and the repeat were chosen, and not searched. The interfaces were kept sharp, so mixing and reaction weren't tried.", "resistance": "Landauer transmission at zero bias between two semi-infinite perfect crystals, from plane-wave PAW DFT in our DFT code, in r²SCAN, PBEsol and LAK (the meta-GGA of Lebeda, Aschebrock and Kümmel), all on one structure. The junction's potential comes from a slab of 270 atoms, with about 15 Å or more of each crystal, k-points that span 38 Å or more, a Gaussian smearing of 0.1 eV and no search for lower electronic states. Each crystal's potential comes from a bulk run of its own. The plane waves fade out smoothly around 480 eV in r²SCAN, 360 eV in PBEsol and 570 eV in LAK. The conductance per area, G, is averaged over the electrons' energies at 300 K, with the atoms at rest, and is summed over 74 inequivalent k-points in r²SCAN, on a fixed mesh of 12×12. With G₁ and G₂ the perfect crystals' ballistic conductances, the specific resistance is 1/G − (1/G₁ + 1/G₂)/2, a formula that takes the arriving electrons' directions to be randomised. 1 fΩ m² is 10⁻¹⁵ Ω m².", "adhesion": "The work of adhesion parts two materials. A bare lead is left with a perfect, pure face, for which any atoms come from or go to its bulk. Each half keeps the stack's plane lattice, and was shaken and relaxed by r²SCAN, with no search for reconstructions. The energies are single points with 22 k-points and 0.15 eV of smearing, extrapolated to none, each with a search for lower electronic states, which tries other magnetic orders in r²SCAN only. PBEsol and RPBE use r²SCAN's structures, scaled evenly to their own mean volume of the two leads."}, "checks_and_errors": {"resistance": "This method missed its lab check. On sharp joins of 27 pairs of elemental metals, the main method differed from the resistances measured in cold, mostly sputtered multilayers by a factor of 1.8 on average, with 16 too high, and several off by over threefold. A magnet counted by a quarter of the sum of its two spins' resistances. Without the 4 pairs that mix most in those samples the mean factor was 1.6. Where two pairs' measurements differ by over 75%, it ordered them rightly 83% of the time. Through a layer of h-BN it was many orders of magnitude under the one measurement, whose transferred sheet may not have been in clean contact. We found no usable measurement for a conducting liner, a residue or a compound's join. As a second code, SIESTA with TBtrans repeated 88 of our smaller junctions in PBEsol, on the same structures and by the same formula. Of those, 53 had a liner or residue, and 81 were drawn at random. It gave no result on 2 more. It hadn't finished 2 more. Our DFT code's whole resistance differed from SIESTA's by a median 1.9%, and by at most 17%.", "adhesion": "Works of adhesion missed our lab check, on 12 similar pairs, nearly all with Cu. Clean cells at 0 K differed from the measurements, most of which were made hot, by 99% of their size on average (10 too high).", "our_tests_of_these_stacks": "In 12 stacks, longer leads with refined k-points moved the resistance by under 4%, but by 9% through graphene. In eight, denser k-points moved the work by under 1%. Relaxing 4 Å more of each lead moved the work by up to 3%, and the resistance by up to 4% in six joins and by 5, 9 and 21% through three crystalline films. In 12 joins drawn at random, a search of twice the effort from another seed found a form over 0.01 J/m² lower once, by 0.02 J/m². Another orientation can change both values far more. ", "limits": "A real join is often rough, mixed or contaminated. A small repeat has no widely spaced misfit dislocations, and fixes the crystals' orientation and strain."}, "layers_in_r²SCAN": {"lower Ru": {"crystal": "hcp", "surface_cells": 13, "principal_strains_in_the_plane_percent": [1.7, 1.7], "strain_along_the_normal_percent": -0.9}, "upper NiSi2": {"crystal": "fluorite", "surface_cells": 7, "principal_strains_in_the_plane_percent": [-1.6, -1.6], "strain_along_the_normal_percent": 1.2, "least_angle_between_its_closest_rows_and_those_of_the_crystal_below_deg": 5}, "atoms_added_to_the_lower_and_the_upper_lead's_perfect_face": [0, 0]}, "resistance": {"by_method": {"r²SCAN": {"specific_resistance_fOhm_m2": 2.69, "conductance_per_fOhm_m2": 0.2644, "perfect_crystal's_ballistic_conductance_per_fOhm_m2": {"lower Ru": 1.67, "upper NiSi2": 0.627}, "percent_of_channels_reflected": {"lower Ru": 84.1, "upper NiSi2": 57.9}, "percent_that_must_reflect_for_want_of_a_channel_at_the_same_wavevector_of_this_cell": {"lower Ru": 62.0, "upper NiSi2": 0.0}, "change_in_the_resistance_on_every_other_k_point_percent": -4.5}, "PBEsol": {"specific_resistance_fOhm_m2": 2.32, "conductance_per_fOhm_m2": 0.2969, "perfect_crystal's_ballistic_conductance_per_fOhm_m2": {"lower Ru": 1.66, "upper NiSi2": 0.666}, "percent_of_channels_reflected": {"lower Ru": 82.1, "upper NiSi2": 55.4}, "percent_that_must_reflect_for_want_of_a_channel_at_the_same_wavevector_of_this_cell": {"lower Ru": 60.0, "upper NiSi2": 0.0}, "change_in_the_resistance_on_every_other_k_point_percent": 0.1}, "LAK": {"specific_resistance_fOhm_m2": 3.02, "conductance_per_fOhm_m2": 0.2402, "perfect_crystal's_ballistic_conductance_per_fOhm_m2": {"lower Ru": 1.67, "upper NiSi2": 0.592}, "percent_of_channels_reflected": {"lower Ru": 85.6, "upper NiSi2": 59.4}, "percent_that_must_reflect_for_want_of_a_channel_at_the_same_wavevector_of_this_cell": {"lower Ru": 64.0, "upper NiSi2": 0.0}, "change_in_the_resistance_on_every_other_k_point_percent": -4.4}}, "range_across_methods_as_percent_of_their_mean": 26.3, "what_it_adds_to_a_via_of_10_by_10_nm_in_r²SCAN_ohm": 26.9, "specific_resistance_if_the_join_scattered_every_electron_at_random_from_r²SCAN's_leads_fOhm_m2": 1.1}, "adhesion": {"lower Ru | upper NiSi2": {"work_of_adhesion_J_m2": {"r²SCAN": 3.6, "PBEsol": 3.85, "RPBE": 3.0}, "work_functions_of_the_parted_faces_in_r²SCAN_eV": {"lower half": 4.88, "upper half": 4.53}}}, "other_low_forms": [{"r²SCAN_energy_over_the_given_form_J_m2": 0.027, "atoms_added_to_the_lower_and_the_upper_lead's_perfect_face": [0, 3], "r²SCAN_specific_resistance_fOhm_m2": 2.49}], "with_copper_for_comparison": {"Cu(111) | Ru(0001)": {"specific_resistance_fOhm_m2": {"r²SCAN": 1.05, "PBEsol": 1.06, "LAK": 1.04}, "work_of_adhesion_J_m2": {"r²SCAN": 3.33, "PBEsol": 3.56, "RPBE": 2.57}}}, "bonds_and_charges_in_r²SCAN": {"lower Ru | upper NiSi2": {"spacing_of_the_two_first_layers_A": 1.89, "their_ranges_of_heights_A": [0.35, 0.01], "pairs_of_the_two_materials": {"Ru-Si": {"shortest_A": 2.26, "within_3.07_A": {"per_nm2": 28.2, "mean_A": 2.59}}, "Ru-Ni": {"shortest_A": 2.77, "within_3.3_A": {"per_nm2": 14.1, "mean_A": 2.95}}}, "atoms_at_the_interface": {"lower Ru": {"Ru": {"atoms": 13, "mean_bader_charge_e": -0.19}}, "upper NiSi2": {"Si": {"atoms": 7, "mean_bader_charge_e": 0.68}}}}, "the leads' deeper relaxed planes": {"lower Ru": {"Ru": {"atoms": 26, "mean_bader_charge_e": 0.01}}, "upper NiSi2": {"Si": {"atoms": 21, "mean_bader_charge_e": 0.54}, "Ni": {"atoms": 7, "mean_bader_charge_e": -1.07}}}, "net_bader_charge_e_per_nm2": {"lower Ru": -2.6, "upper NiSi2": 2.6}}, "structure": {"about": "The relaxed slab. Its first 26 atoms and its next 42 are perfect crystal, which the lower and the upper lead continue.", "cell_A": [[9.9134, 0.0, 0.0], [-4.9567, 8.5853, 0.0], [0.0, 0.0, 36.0]], "atoms_A": [["Ru", 0.0, 0.0, 8.612], ["Ru", -0.763, 2.642, 8.612], ["Ru", -1.525, 5.283, 8.612], ["Ru", -2.288, 7.925, 8.612], ["Ru", 1.906, 1.981, 8.612], ["Ru", 1.144, 4.623, 8.612], ["Ru", 0.381, 7.264, 8.612], ["Ru", 4.575, 1.321, 8.612], ["Ru", 3.813, 3.962, 8.612], ["Ru", 3.05, 6.604, 8.612], ["Ru", 7.244, 0.66, 8.612], ["Ru", 6.482, 3.302, 8.612], ["Ru", 5.719, 5.944, 8.612], ["Ru", -3.813, 7.485, 6.5], ["Ru", 0.381, 1.541, 6.5], ["Ru", -0.381, 4.183, 6.5], ["Ru", -1.144, 6.824, 6.5], ["Ru", 3.05, 0.881, 6.5], ["Ru", 2.288, 3.522, 6.5], ["Ru", 1.525, 6.164, 6.5], ["Ru", 5.719, 0.22, 6.5], ["Ru", 4.957, 2.862, 6.5], ["Ru", 4.194, 5.503, 6.5], ["Ru", 3.432, 8.145, 6.5], ["Ru", 7.626, 2.201, 6.5], ["Ru", 6.863, 4.843, 6.5], ["Si", 6.87, 4.839, 23.148], ["Si", 0.497, 3.612, 23.148], ["Si", 4.038, 2.386, 23.148], ["Si", 7.578, 1.159, 23.148], ["Si", -3.751, 8.518, 23.148], ["Si", -0.211, 7.292, 23.148], ["Si", 3.33, 6.065, 23.148], ["Ni", -2.335, 6.883, 23.957], ["Ni", 1.206, 5.656, 23.957], ["Ni", 4.746, 4.43, 23.957], ["Ni", -1.627, 3.204, 23.957], ["Ni", 1.914, 1.977, 23.957], ["Ni", 5.454, 0.751, 23.957], ["Ni", 4.038, 8.109, 23.957], ["Si", -0.919, 5.248, 24.766], ["Si", 2.622, 4.021, 24.766], ["Si", 6.162, 2.795, 24.766], ["Si", -0.211, 1.568, 24.766], ["Si", 3.33, 0.342, 24.766], ["Si", 1.914, 7.701, 24.766], ["Si", 5.454, 6.474, 24.766], ["Si", 4.746, 4.43, 26.296], ["Si", -1.627, 3.204, 26.296], ["Si", 1.914, 1.977, 26.296], ["Si", 5.454, 0.751, 26.296], ["Si", 4.038, 8.109, 26.296], ["Si", -2.335, 6.883, 26.296], ["Si", 1.206, 5.656, 26.296], ["Ni", 5.454, 6.474, 27.104], ["Ni", -0.919, 5.248, 27.104], ["Ni", 2.622, 4.021, 27.104], ["Ni", 6.162, 2.795, 27.104], ["Ni", -0.211, 1.568, 27.104], ["Ni", 3.33, 0.342, 27.104], ["Ni", 1.914, 7.701, 27.104], ["Si", 6.87, 4.839, 27.913], ["Si", 0.497, 3.612, 27.913], ["Si", 4.038, 2.386, 27.913], ["Si", 7.578, 1.159, 27.913], ["Si", -3.751, 8.518, 27.913], ["Si", -0.211, 7.292, 27.913], ["Si", 3.33, 6.065, 27.913], ["Ru", -3.877, 7.441, 14.984], ["Ru", 0.263, 1.52, 15.12], ["Ru", -0.388, 4.262, 14.985], ["Ru", -1.099, 6.764, 14.865], ["Ru", 3.128, 0.789, 15.118], ["Ru", 2.326, 3.637, 15.12], ["Ru", 1.543, 6.252, 14.767], ["Ru", 5.783, 0.16, 14.767], ["Ru", 5.028, 2.823, 14.984], ["Ru", 4.223, 5.578, 14.867], ["Ru", 3.344, 8.118, 14.768], ["Ru", 7.547, 2.193, 14.865], ["Ru", 6.862, 4.844, 14.921], ["Ru", 0.022, 0.035, 12.857], ["Ru", -0.745, 2.639, 12.896], ["Ru", -1.544, 5.264, 12.85], ["Ru", -2.297, 7.942, 12.897], ["Ru", 1.905, 1.981, 12.975], ["Ru", 1.161, 4.585, 12.857], ["Ru", 0.351, 7.257, 12.726], ["Ru", 4.531, 1.323, 12.856], ["Ru", 3.8, 3.948, 12.898], ["Ru", 3.068, 6.582, 12.726], ["Ru", 7.252, 0.688, 12.726], ["Ru", 6.472, 3.326, 12.849], ["Ru", 5.741, 5.938, 12.851], ["Ru", -3.812, 7.493, 10.734], ["Ru", 0.394, 1.558, 10.738], ["Ru", -0.375, 4.177, 10.734], ["Ru", -1.179, 6.82, 10.711], ["Ru", 3.028, 0.883, 10.737], ["Ru", 2.295, 3.502, 10.738], ["Ru", 1.521, 6.136, 10.709], ["Ru", 5.697, 0.237, 10.709], ["Ru", 4.947, 2.859, 10.733], ["Ru", 4.213, 5.476, 10.711], ["Ru", 3.457, 8.155, 10.709], ["Ru", 7.638, 2.233, 10.711], ["Ru", 6.862, 4.843, 10.705], ["Si", 1.179, 5.376, 16.82], ["Si", 4.585, 4.324, 16.825], ["Si", -1.464, 3.128, 16.827], ["Si", 1.907, 1.98, 16.835], ["Si", 5.214, 0.909, 16.823], ["Si", 4.285, 8.238, 16.82], ["Si", -2.361, 7.067, 16.83], ["Ni", 1.905, 7.703, 17.368], ["Ni", 5.436, 6.454, 17.618], ["Ni", -0.941, 5.268, 17.62], ["Ni", 2.587, 3.973, 17.862], ["Ni", 6.178, 2.802, 17.617], ["Ni", -0.162, 1.573, 17.862], ["Ni", 3.292, 0.391, 17.86], ["Si", 3.294, 6.099, 18.371], ["Si", 6.862, 4.842, 18.379], ["Si", 0.464, 3.62, 18.556], ["Si", 4.047, 2.409, 18.554], ["Si", 7.556, 1.123, 18.369], ["Si", -3.75, 8.496, 18.554], ["Si", -0.178, 7.302, 18.37], ["Si", -0.94, 5.265, 19.931], ["Si", 2.603, 4.025, 20.082], ["Si", 6.177, 2.802, 19.929], ["Si", -0.212, 1.559, 20.082], ["Si", 3.331, 0.352, 20.081], ["Si", 1.908, 7.702, 19.804], ["Si", 5.441, 6.455, 19.93], ["Ni", -0.184, 7.283, 20.782], ["Ni", 3.318, 6.1, 20.783], ["Ni", 6.865, 4.841, 20.793], ["Ni", 0.46, 3.632, 20.875], ["Ni", 4.064, 2.406, 20.873], ["Ni", 7.547, 1.139, 20.781], ["Ni", -3.756, 8.483, 20.873], ["Si", 1.207, 5.67, 21.624], ["Si", 4.748, 4.46, 21.612], ["Si", -1.66, 3.197, 21.612], ["Si", 1.909, 1.978, 21.612], ["Si", 5.456, 0.741, 21.624], ["Si", 4.021, 8.111, 21.623], ["Si", -2.318, 6.865, 21.612]]}, "run_times": ["r²SCAN relaxation of a bulk crystal, in our DFT code (2 atoms): 8 s on 8 vCPUs (AMD EPYC).", "r²SCAN relaxation of a bulk crystal, in our DFT code (3 atoms): 9 s on 16 vCPUs (AMD EPYC).", "r²SCAN relaxation of the bulk crystals on their common plane lattice, in our DFT code (3 atoms): 13 s on 16 vCPUs (AMD EPYC).", "search for the stack's forms with the learned potentials PET-MAD-XS and PET-MAD, 2 runs (149 atoms): 563 to 702 s each on 16 vCPUs (AMD EPYC, Intel Xeon).", "r²SCAN relaxation of the stack, in our DFT code, 7 runs (148 to 155 atoms): 24 to 41 s each on one H200.", "r²SCAN single point of a strained bulk crystal, in our DFT code, 2 runs (2 to 3 atoms): 16 to 21 s each on 16 vCPUs (AMD EPYC).", "r²SCAN single point, in our DFT code, 4 runs (65 to 152 atoms): 29 to 85 s each on one H200.", "r²SCAN relaxation of one of the parted halves, in our DFT code, 2 runs (65 to 84 atoms): 10 to 12 s each on one H200.", "PBEsol relaxation of a bulk crystal, in our DFT code, 2 runs (2 to 3 atoms): 8 to 10 s each on 16 vCPUs (AMD EPYC).", "PBEsol single point, in our DFT code, 3 runs (65 to 149 atoms): 16 to 38 s each on one H200.", "RPBE relaxation of a bulk crystal, in our DFT code, 2 runs (2 to 3 atoms): 13 to 15 s each on 16 vCPUs (AMD EPYC).", "RPBE single point, in our DFT code, 3 runs (65 to 149 atoms): 18 to 41 s each on one H200.", "r²SCAN transmission in our DFT code, 2 runs (270 to 273 atoms): 133 to 146 s each on one H200.", "PBEsol transmission in our DFT code (270 atoms): 110 s on one H200.", "LAK transmission in our DFT code (270 atoms): 168 s on one H200."]}